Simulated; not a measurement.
{"formula": "Ba2YCu4O8", "space_group": "Cmmm", "property": "the elastic constants, and the bulk, shear and Young's moduli, in a hybrid", "method": {"name": "small strains in a hybrid, starting from the crystal as relaxed in HSEsol", "program": "dft", "run_in": "HSEsol", "as_run": ["The DFT code strained the relaxed crystal in HSEsol. Its stresses aren't corrected for its coarse k-mesh, since we make no such correction for a magnetic insulator."], "by_quantity": ["bulk modulus: HSEsol, Hill's mean"], "in_general": "The crystal is strained slightly along each independent direction, in the hybrid that relaxed it and its own magnetic order. Each cell's atoms are relaxed on a coarse k-mesh, and r²SCAN's change of stress on a fine one corrects for that, except in a magnetic or correlated insulator, or where a strain nearly closes r²SCAN's gap. The moduli are Hill's means at 0 K. The DFT code relaxes the crystal and each strained cell's atoms, and gives the stresses. Our own scripts combine them and fit the constants."}, "notes": ["The DFT code strained the relaxed crystal in HSEsol. Its stresses aren't corrected for its coarse k-mesh, since we make no such correction for a magnetic insulator."], "caution": "Some of these results are doubtful; see the notes after them.", "values": {"bulk_modulus_in_GPa": 124, "shear_modulus_in_GPa": 43, "Young's_modulus_in_GPa": 116}, "structure": {"cell": {"a": 3.814, "b": 27.086, "c": 3.823}, "sites": [["Ba", "4i", 0, 0.1324, 0], ["Y", "2a", 0, 0, 0], ["Cu", "4j", 0, 0.287, 0.5], ["Cu", "4j", 0, 0.4403, 0.5], ["O", "4i", 0, 0.4476, 0], ["O", "4j", 0, 0.0521, 0.5], ["O", "4j", 0, 0.2188, 0.5], ["O", "4j", 0, 0.3532, 0.5]], "relaxed_in": "HSEsol", "starting_structure": "a measured one from the Crystallography Open Database"}, "notes_on_the_results": {"notes": ["Elastic constants in GPa (atoms relaxed under strains of about 1%, x along a and y in the plane of a and b, averaged over magnetic domains): C₁₁ = 304, C₁₂ = 76.3, C₁₃ = 113, C₂₂ = 166, C₂₃ = 54.9, C₃₃ = 221, C₄₄ = 6.9, C₅₅ = 89.5, C₆₆ = 62.4.", "A polycrystal, by Hill's mean: bulk modulus 124 GPa, shear modulus 43.2 GPa, Young's modulus 116 GPa, Poisson's ratio 0.34. The crystal is so anisotropic that the mean is only a rough guide, since Reuss's and Voigt's bounds put the shear modulus between 24.9 and 61.5 GPa."]}, "run_times": {"this_calculation": ["HSEsol relaxation in a fixed cell for the elastic constants, 9 runs (30 atoms, 18 k-points, spin-polarised): from 22 min (5 steps) to 63 min (11 steps) on 16 vCPUs, summing to 6.2 h."]}}